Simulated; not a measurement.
{"material": "amorphous Ti₇₆La₂₄ oxide", "nominal_atomic_percent": {"La": 8.33, "O": 65.28, "Ti": 26.39}, "how_its_cells_were_made": "The learned potential PET-MAD-S 1.6 cooled 6 melts of about 98 atoms (starting temperature 3200 to 3800 K) at 71 to 83 K/ps, with its pressure corrected to DFT's, to 45% of their starting temperature, and then to 300 K in a few ps. VASP, in r²SCAN+rVV10 without spin, then relaxed each glass's atoms and volume at 0 K. Springs kept the hot anions from pairing. So fast a quench leaves more disorder than a real glass has, and the composition may really crystallise or unmix.", "cell": "Number 4 of 6. One cell's values scatter about the glass's.", "atoms_in_the_cell": {"La": 8, "O": 64, "Ti": 26}, "structure": {"method": "A learned potential's quench, last relaxed in r²SCAN+rVV10 by our DFT code.", "cubic_cell_side_angstrom": 10.746, "positions_angstrom": {"La": [[0.38, 8.23, 7.11], [4.35, 7.56, 4.66], [6.91, 8.49, 8.91], [5.83, 4.89, 9.97], [7.58, 8.29, 2.14], [7.53, 5.71, 5.89], [3.82, 8.7, 0.83], [1.11, 2.92, 0.41]], "O": [[2.03, 1.67, 9.02], [6.61, 7.96, 5.48], [8.86, 7.62, 6.73], [8.7, 4.43, 10.3], [5.36, 3.46, 3.22], [9.98, 10.18, 1.54], [2.89, 10.07, 2.71], [4.6, 4.87, 1.31], [0.13, 2.0, 7.26], [1.86, 10.16, 0.19], [3.58, 1.66, 4.08], [1.13, 1.32, 2.37], [7.47, 6.09, 8.55], [8.36, 8.74, 10.69], [1.7, 10.32, 7.57], [2.87, 8.13, 6.72], [6.1, 2.79, 0.6], [7.95, 9.99, 3.91], [5.32, 4.23, 5.78], [7.06, 5.97, 1.08], [7.7, 0.48, 1.38], [1.9, 5.48, 0.42], [4.76, 0.87, 1.58], [0.66, 3.53, 4.54], [3.7, 1.06, 7.23], [4.85, 6.35, 7.07], [0.89, 8.49, 2.47], [4.94, 7.13, 9.78], [9.26, 4.38, 7.39], [2.23, 7.8, 9.44], [2.85, 5.63, 8.38], [5.42, 1.16, 9.25], [6.25, 1.15, 3.84], [8.6, 1.48, 6.84], [10.29, 9.71, 9.14], [1.25, 1.05, 5.22], [4.62, 3.67, 8.28], [6.21, 6.23, 3.72], [0.73, 5.54, 6.76], [7.26, 9.96, 7.04], [10.18, 3.84, 1.99], [7.73, 3.44, 4.95], [1.2, 5.74, 3.02], [10.55, 1.13, 10.32], [0.79, 7.28, 4.93], [3.0, 5.42, 5.17], [9.39, 1.66, 4.06], [9.04, 7.87, 4.01], [0.53, 4.29, 9.18], [9.89, 10.01, 5.91], [7.74, 0.41, 9.55], [2.29, 3.38, 6.85], [9.58, 6.62, 1.73], [9.65, 5.31, 4.5], [7.88, 4.14, 2.61], [3.53, 2.77, 10.69], [6.05, 1.78, 6.55], [5.33, 9.16, 2.85], [5.81, 9.65, 0.11], [2.64, 3.5, 2.39], [3.57, 6.98, 2.43], [4.23, 9.93, 5.22], [4.62, 9.18, 8.19], [10.46, 6.74, 9.11]], "Ti": [[0.37, 3.88, 7.45], [6.08, 2.71, 4.99], [8.85, 5.04, 1.29], [3.89, 4.74, 6.77], [3.56, 9.9, 6.93], [8.14, 8.86, 5.58], [9.47, 3.7, 3.77], [1.93, 2.23, 3.73], [0.99, 0.06, 9.41], [9.18, 10.38, 10.59], [1.95, 1.54, 6.87], [10.02, 1.01, 5.77], [7.9, 0.8, 3.19], [2.74, 5.42, 2.05], [1.47, 6.12, 9.51], [7.16, 0.89, 7.67], [9.15, 5.45, 8.86], [6.2, 0.69, 0.19], [1.17, 5.42, 4.96], [6.16, 4.99, 2.49], [3.78, 7.35, 8.31], [1.03, 10.22, 1.88], [4.57, 2.74, 1.6], [10.61, 7.25, 3.27], [3.92, 2.14, 8.95], [4.43, 10.69, 3.44]]}}, "density": {"method": "The volume that VASP's r²SCAN+rVV10 gave after the learned potential's quench.", "known_error": "It was 4% from the measured density (root mean square) in 45 oxide glasses and dense films.", "g_per_cm3": 4.52}, "thermal_conductivity": {"method": "Calculated by the harmonic theory of Allen and Feldman, in r²SCAN+rVV10 without spin, by our plane-wave PAW DFT code. That relaxed the cell's atoms again at its volume, to 0.003 eV/Å, and found its force constants by perturbation theory, at 500 eV and Γ. They were interpolated to 4×4×4 wavevectors, with the long-ranged forces of the Born charges. A mode's diffusivity sums its couplings to the others by the heat flux, and we gave that sum's delta function a Gaussian's standard deviation of 1.2 meV, which is four spacings of the lower half of the modes. The modes have Bose–Einstein statistics, and the structure is frozen at every temperature. Anharmonicity, the long free paths of sound waves, any electrons' heat and a film's interfaces are left out.", "known_error": "It usually reads low, and it failed its check on films. For about 55 bulk oxide glasses at room temperature, it gave a median 0.8 of the measured value, and 0.65 to 1.1 for eight in ten. About a quarter of those were measured as diffusivities, which we multiplied by our own heat capacities. For 19 oxide and nitride films the median was 0.8 too, but that range was 0.5 to 1.6, and it predicted the changes between one laboratory's films no better than assuming none. In–Zn and In–Ga–Zn oxides read 0.45 to 0.75, and no oxide of Hf or Zr could be checked. Other temperatures are nearly unchecked, and the cold values can be much lower still, as Si₃N₄'s was at 100 K.", "at_300_k_w_per_m_k": 0.938, "along_x_y_and_z_at_300_k_w_per_m_k": [0.948, 0.898, 0.968], "by_temperature_w_per_m_k": {"100 K": 0.443, "150 K": 0.632, "200 K": 0.77, "250 K": 0.868, "300 K": 0.938, "400 K": 1.03, "500 K": 1.07, "600 K": 1.1}}, "dielectric_response": {"method": "Perturbation theory in r²SCAN+rVV10 by our DFT code, on a shifted 2×2×2 mesh, with the ions' part from the harmonic modes at Γ. One soft mode can dominate that part in a cell.", "known_error": "These weren't themselves checked against measurements. In 356 oxide cells both constants were a median 2% above those of a method in VASP, whose static constant erred by about 25% against measured oxides. That one was 1.6 to 1.8 times too high for five of nine films with much La or Zr, and only 0.4 to 0.6 of the four highest measured constants, those of Nb₂O₅, SrTa₂O₆, LaLuO₃ and a bismuth borate.", "electronic_dielectric_constant": 4.93, "static_dielectric_constant": 26.5, "mean_born_charges_e": {"La": 4.45, "O": -2.57, "Ti": 4.96}}, "run_times": ["r²SCAN+rVV10 relaxation, perturbation theory with a field and Allen–Feldman sums in our DFT code (98 atoms): 687 s on 16 vCPUs (AMD EPYC)."]}